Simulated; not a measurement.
{"formula": "CdGa4As4Se", "space_group": "R3m", "property": "point defect", "of": {"defect": "Ga vacancy", "site": ["Ga", "3a", 0, 0, 0.1964]}, "method": {"name": "HSE06 supercell at one k-point, with the atoms held where r²SCAN left them after a search in PBEsol, and corrected for its size", "program": "VASP 6.6.1, with our DFT code for the band gap and the permittivities, and pydefect 0.10.1 for the correction"}, "caution": "Some of these results are doubtful; see the notes after them.", "structure": {"cell": {"a": 4.042, "c": 50.452}, "sites": [["Cd", "3a", 0, 0, 0], ["Ga", "3a", 0, 0, 0.1964], ["Ga", "3a", 0, 0, 0.4004], ["Ga", "3a", 0, 0, 0.5941], ["Ga", "3a", 0, 0, 0.7984], ["As", "3a", 0, 0, 0.0513], ["As", "3a", 0, 0, 0.2453], ["As", "3a", 0, 0, 0.4493], ["As", "3a", 0, 0, 0.8473], ["Se", "3a", 0, 0, 0.6422]], "relaxed_in": "r²SCAN", "starting_structure": "a calculated one from the Materials Project"}, "values": {"host_band_gap_eV": 1.11, "further_charges_may_be_stable": true}, "ground_state": {"method": "r²SCAN", "program": "our DFT code", "energy_above_hull_meV_per_atom": 24, "magnetic_order": "none"}, "notes_on_the_results": {"notes": ["Charges from +1 to −3 were calculated, in a supercell of 70 atoms whose images lie 10.7 Å apart. There, at one mean-value k-point, away from Γ, VASP relaxed 24 defect structures with PBEsol, and then, with r²SCAN, the best at each charge that the defect held. A relaxation stops, often at its first step in the second functional, once it is predicted to gain under 4 meV more in the first or 8 meV in the second, and that gain is counted. One that runs out of steps may have up to 50 meV left. The size correction (after Kumagai and Oba) uses a static permittivity of 13.3 to 13.4 by axis. Of three sites it is on the one that is lowest at a charge of −3, by 0.40 and 0.76 eV in PBEsol. Its other charges were started only there, and on another site its levels may differ. Of the four sites that Ga has, only three were calculated.", "VASP then ran HSE06 on five of the defect's structures and on the perfect cell, with the atoms held. Those are the states that were stable in r²SCAN or might become so, and the hybrid hasn't tested any other charge. The valence-band top is the perfect cell's highest level, moved by r²SCAN's step from its k-point to the true top, and the gap of 1.1 eV is HSE06's by our DFT code.", "As the Fermi level rises through the gap, the defect's charge goes from +1 to −2, then −3. (+1/−2) lies 0.51 eV above the valence-band top and 0.60 eV below the conduction-band bottom. It takes more than one electron at once (negative U), and there the charge 0 lies 0.30 eV higher and −1 lies 0.03 eV higher. (−2/−3) lies 0.97 eV above the valence-band top and 0.15 eV below the conduction-band bottom.", "Counting from the valence-band top, the study from r²SCAN's energies, in the same gap, has (+1/−2) at 0.39 eV; (−2/−3) at 0.75 eV.", "At a charge of −3, its 4 nearest As (at first 2.47 Å away) move about 0.25 Å inwards. At a charge of −2, with one unpaired electron and 50% of the atoms' spin on two As, its 4 nearest As (at first 2.47 Å away) move about 0.2 Å inwards. At a charge of +1, one As atom nearby moves 2.3 Å, into the empty site, and then has 3 As at 2.49 to 2.55 Å.", "At a charge of −1 or above, the vacancy's holes can bond the anions around it in many ways. So further starting structures brought those anions together, or moved one towards the empty site. The most promising new structures, if any, were also relaxed in r²SCAN, and count where it finds them clearly lower. A still lower one isn't ruled out. That near the conduction-band bottom, and at so high a charge, (−2/−3) may not lie in the gap at all, given the error of the correction for the cell's size.", "At a charge of +1 it has in effect become As on Ga's site beside a vacancy of As. No barrier to that change was calculated, so a plain vacancy may persist, with other levels. Only the nearest neighbours are listed, so longer bonds may be left out.", "The remaining notes are on the crystal's structure and ground state.", "At its size, the gap in r²SCAN is typically 20 to 40% too narrow, by our tests, and can be under half the real one."], "on_the_method": {"known_error": "This sort of defect wasn't checked systematically, but donors' levels deeper than 0.1 eV were 0.3 eV from measured ones on average, and anion vacancies' 0.5 eV."}}, "run_times": {"this_property": ["Our DFT code, r²SCAN single point (10 atoms, 49 k-points): 10 s on 4 vCPUs (AMD EPYC).", "Our DFT code, HSE06 single point with band energies (10 atoms, 100 k-points, bands at 1 k-point): 60 min on 16 vCPUs (AMD EPYC).", "Our DFT code, r²SCAN single point with band energies (10 atoms, 100 k-points, bands at 4 k-points): 12 s on 4 vCPUs (AMD EPYC).", "Our DFT code, r²SCAN DFPT Γ-point phonons, permittivity and Born charges with their ground state (10 atoms, 196 k-points, further k-points of its own for the field's response): 2.5 min on 16 vCPUs (AMD EPYC).", "pydefect, finite-size charge corrections, 32 runs: 2 to 4 s each on 4 vCPUs (AMD EPYC), summing to 74 s.", "Its runs, timed or not, include those on the perfect crystal, and the semilocal search for the defect's structures."]}}